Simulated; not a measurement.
{"formula": "Ni3Sb2S2", "space_group": "C2/m", "property": "Bader charges", "method": {"name": "r²SCAN, with Bader's analysis of the density", "program": "our DFT code", "known_error": "In our tests on over 100 crystals, our DFT code's and VASP's mean charges of an element differed by 0.01 e in the median, and by about 0.3 e at most, in perchlorates, where our DFT code's match a calculation with all the electrons."}, "notes": ["A Bader charge is not an oxidation state: in a salt it's usually smaller, and in an alloy it also counts how the atoms share the space.", "Our own script averages the atoms' charges, and gives any maximum of the density on a bond between two like atoms of a non-metal or metalloid to those atoms.", "Electrons between the atoms, as in an electride, count as an atom's unless the density has a maximum there.", "The values leave out spin–orbit coupling."], "values": {"mean_charges_e": {"Ni": 0.17, "Sb": 0.38, "S": -0.64}, "mean_basin_volumes_Å3": {"Ni": 11.7, "Sb": 22.8, "S": 20.3}}, "structure": {"cell": {"a": 10.921, "b": 7.88, "c": 7.752, "beta": 133.27}, "sites": [["Ni", "4e", 0.25, 0.25, 0], ["Ni", "4g", 0, 0.2154, 0], ["Ni", "4i", 0.4763, 0, 0.6945], ["Sb", "4i", 0.2489, 0, 0.2387], ["Sb", "4i", 0.2952, 0, 0.8075], ["S", "8j", 0.0197, 0.2227, 0.2995]], "relaxed_in": "r²SCAN", "starting_structure": "a calculated one from the Open Quantum Materials Database"}, "ground_state": {"method": "r²SCAN", "program": "our DFT code", "energy_above_hull_meV_per_atom": 29, "magnetic_order": "none"}, "run_times": {"this_property": ["Our DFT code, r²SCAN single point with Bader charges (14 atoms, 392 k-points): 24 s on 16 vCPUs (AMD EPYC)."]}}